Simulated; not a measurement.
{"formula": "Ca3InN", "space_group": "Pm-3m", "property": "relaxed structure and formation energy", "method": {"name": "r²SCAN", "program": "dft", "known_error": "On compounds other than oxides and halides in our tests, it missed measured formation enthalpies by 0.06 eV per atom and volumes by 1.6% on average. Its competing phases and elements may have used any of our builds. Put on one zero, their energies agreed within 0.13 meV per atom in nine of ten, but about one magnetic run in fifty ended in another state."}, "notes": ["A learned potential took the relaxation's first steps, and DFT finished it. No distortion of lower symmetry was looked for, except any that an order of spins or orbitals brings, so the crystal may be unstable against one.", "The hull is built from a list of measured and predicted phases of these elements, in the same method. Most of those were relaxed by a learned potential and then loosely by DFT, which in a few left the potential's cell as it was.", "The states at the Fermi level are averaged over about 0.1 eV.", "The formation energy is relative to fcc Ca, tetragonal In and N₂ molecules.", "Our list of phases has no other structure of this formula, so none was compared."], "values": {"formation_energy_eV_per_atom": -0.775, "energy_above_hull_meV_per_atom": 52, "cohesive_energy_eV_per_atom": 3.46, "band_gap_eV": 0.0, "states_at_fermi_level_per_eV_per_atom": 0.59, "unenhanced_sommerfeld_coefficient_mJ_per_K2_per_mol_of_atoms": 1.4, "density_g_per_cm3": 3.46, "volume_Å3_per_atom": 23.9, "magnetic_order": "none", "list_of_orders": [{"order": "parallel spins", "energy_meV_per_magnetic_atom": -7.5}, {"order": "no moments", "energy_meV_per_magnetic_atom": 0}], "dimensions_of_bonding": 3, "is_polar": false, "nearest_neighbours_Å": {"Ca–N": 2.46, "Ca–In": 3.48}, "neighbours": {"Ca": "2 N at 2.46 Å (180° apart), 8 Ca at 3.48 Å and 4 In at 3.48 Å", "In": "12 Ca at 3.48 Å [cuboctahedron]", "N": "6 Ca at 2.46 Å [NCa₆ octahedron]"}, "lowest_mixture_of_other_formulas": [{"formula": "Ca4In2N", "space_group": "I4_1/amd", "share_of_atoms": 0.7, "formation_energy_eV_per_atom": -0.797, "structure_is_from": "the Materials Project"}, {"formula": "Ca2N", "space_group": "R-3m", "share_of_atoms": 0.3, "formation_energy_eV_per_atom": -0.897, "structure_is_from": "the Materials Project"}], "energy_above_that_mixture_meV_per_atom": 52}, "structure": {"cell": {"a": 4.926}, "sites": [["Ca", "3c", 0, 0.5, 0.5], ["In", "1a", 0, 0, 0], ["N", "1b", 0.5, 0.5, 0.5]], "relaxed_in": "r²SCAN", "before_relaxation": {"source": "a calculated one from the Alexandria database", "space_group": "Pm-3m", "cell": {"a": 4.952}, "sites": [["Ca", "3c", 0, 0.5, 0.5], ["In", "1a", 0, 0, 0], ["N", "1b", 0.5, 0.5, 0.5]]}}, "notes_on_the_results": {"notes": ["The relaxed crystal is itself among the listed phases, one built by analogy.", "This is the lowest state found from five collinear starts. The list's distances and energies, per In, are from rougher runs with fewer k-points, on the structure relaxed from parallel spins. With the full k-points, and relaxed only where that promised a gain, none of them keeps its moments."]}, "run_times": {"relaxation_and_ground_state": ["The learned potential PET-MAD, first guess at the structure, which DFT may not use (5 atoms): 15 s on 4 vCPUs (AMD EPYC).", "r²SCAN single point, 10 runs: from 5 s (5 atoms, 5×5×5 k-mesh, spin-polarised) to 16 s (5 atoms, 686 k-points, spin-polarised) on 4 vCPUs (AMD EPYC), summing to 93 s.", "r²SCAN relaxation, 2 runs (5 atoms, 500 k-points, spin-polarised, 4 steps): 13 to 15 s each on 4 vCPUs (AMD EPYC).", "r²SCAN single point with band energies (5 atoms, 500 k-points, bands at 100 k-points): 9 s on 4 vCPUs (AMD EPYC).", "Together these used 9.7 vCPU-minutes."]}}